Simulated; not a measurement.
{"formula": "HfCu2Ga2", "space_group": "P4/nmm", "property": "plasma frequency and Fermi velocity", "method": {"name": "r²SCAN", "program": "The DFT code and BoltzTraP2 26.3.1", "known_error": "In our tests on 28 metals, its plasma frequencies missed the measured ones by 13% in the median and were mostly too high, most of all in the magnets Fe and FeSn, at 1.7 and 2.6 times the measured."}, "notes": ["BoltzTraP2 interpolated the bands from 355 irreducible k-points. The sums over the Fermi surface are at 300 K, without spin–orbit coupling. The plasma frequency is Drude's, unscreened. All electrons are taken to have one mean free path λ, which isn't calculated. Correlations that make electrons heavier are left out."], "values": {"plasma_frequency_eV": 5.06, "rms_fermi_velocity_1e5_m_per_s": 6.36, "resistivity_times_mean_free_path_1e-16_ohm_m2": 12.9, "lowest_plasma_frequency_eV": 4.72, "highest_plasma_frequency_eV": 5.23, "resistivity_times_mean_free_path_along_best_axis_1e-16_ohm_m2": 12.2, "resistivity_times_mean_free_path_along_worst_axis_1e-16_ohm_m2": 14.7}, "structure": {"origin_choice": 2, "cell": {"a": 3.826, "c": 10.314}, "sites": [["Hf", "2c", 0.25, 0.25, 0.2472], ["Cu", "2a", 0.75, 0.25, 0], ["Cu", "2c", 0.25, 0.25, 0.6421], ["Ga", "2b", 0.75, 0.25, 0.5], ["Ga", "2c", 0.25, 0.25, 0.8614]], "relaxed_in": "r²SCAN", "starting_structure": "a calculated one from the Alexandria database"}, "ground_state": {"method": "r²SCAN", "program": "dft", "energy_above_hull_meV_per_atom": 83, "magnetic_order": "none"}, "notes_on_the_results": {"notes": ["The plasma frequency is 5.23 eV in the ab plane and 4.72 along c, with a root mean square of 5.06. On their own k-mesh, these sums have 0.37 states per eV and atom at the Fermi level.", "The resistivity times λ is 12.2 × 10⁻¹⁶ Ω m² in the ab plane and 14.7 along c, with a harmonic mean of 12.9."]}, "run_times": {"this_property": ["r²SCAN single point with band energies (10 atoms, 300 k-points, bands at 60 k-points): 25 s on 4 vCPUs (Intel Xeon).", "r²SCAN single point with band energies, 4 runs (10 atoms, 300 k-points): from 13 s (bands at 140 k-points) to 29 s (bands at 320 k-points) on 16 vCPUs (Intel Xeon), summing to 73 s.", "BoltzTraP2, band interpolation and Boltzmann transport, 3 runs (10 atoms, 7 bands): from 4 s (60 irreducible k-points) to 9 s (355 irreducible k-points) on 4 vCPUs (AMD EPYC), summing to 18 s.", "Together these used 22 vCPU-minutes."]}}